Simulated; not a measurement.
{"formula": "LaAsS3", "space_group": "Pna2_1", "property": "surface energy and band edges", "of": {"face": "(1 0 1)", "terminations": ["half a plane of As, with As at 0.49 Å and S at 0.73 Å beneath it as cut", "half a plane of As, with LaS at 0.78 Å beneath it as cut"]}, "method": {"name": "r²SCAN on a slab, with HSE06 for the band edges that are marked so", "program": "dft", "known_error": "We haven't tested such a face's values against measurement."}, "notes": ["The cut leaves half of one plane on each side, and a face that ends in a whole plane can have very different values.", "The cut breaks 9.9 La–S (2.94 to 3.37 Å) and 1.9 As–S (2.27 to 2.32 Å) bonds per nm², for the two new faces together.", "The slab's two sides differ, so its energy and stress are their means, and any pair of numbers is in the order of the terminations.", "The slab is bare and stoichiometric. A learned potential (PET-OMat) chose its cut and starting positions, from which r²SCAN relaxed it, with its middle held. A reconstruction may have been missed.", "The remaining notes are on the crystal's structure and ground state.", "The gap in r²SCAN is typically 20 to 30% too narrow, by our tests."], "caution": "Some of these results are doubtful; see the notes after them.", "structure": {"cell": {"a": 7.515, "b": 6.637, "c": 9.602}, "sites": [["La", "4a", 0.1109, 0.0406, 0], ["As", "4a", 0.0415, 0.5381, 0.2138], ["S", "4a", 0.0327, 0.3591, 0.4955], ["S", "4a", 0.1695, 0.8214, 0.3019], ["S", "4a", 0.2017, 0.8502, 0.6826]], "relaxed_in": "r²SCAN", "starting_structure": "a calculated one from the Alexandria database", "slab": {"atoms": 120, "thickness_A": 17.8, "surface_cell": {"a": 12.19, "b": 13.27, "gamma": 90.0}}}, "values": {"mean_surface_energy_J_per_m2": 0.52, "ionisation_energy_eV": null, "electron_affinity_eV": null, "mean_tensile_surface_stress_averaged_over_directions_N_per_m": 0.5, "outer_atoms_move_out_from_slab_middle_A": [{"As": -0.17}, {"As": -0.24}]}, "ground_state": {"method": "r²SCAN", "program": "dft", "energy_above_hull_meV_per_atom": 39, "magnetic_order": "none"}, "notes_on_the_results": {"notes": ["Once relaxed, the slab seems to have an electric field inside, which tilts its levels from one face to the other. So its levels are unreliable, and aren't given as values.", "Relaxing forms new As–S bonds of 2.16 Å in place of severed ones.", "It moves S atoms by up to 1.2 Å, so the values are of a face that has rearranged, and may no longer end as it was cut.", "The slab has a gap of at most 0.4 eV, because its faces have states of their own or charge passes between them. Moments or a larger reconstruction could widen the gap and lower the energy.", "Another cut of this face, which the learned potential puts about as low or lower, wasn't calculated to the end or failed a check.", "The remaining notes are on the crystal's structure and ground state.", "Another structure of this formula, one built by analogy with a form of LaAsO₃, in space group P2_1/m, lies 33 meV per atom below the crystal."]}, "run_times": {"this_property": ["The learned potential PET-OMat, first guess at the structure, which DFT may not use (20 atoms): 13 s on 4 vCPUs (AMD EPYC).", "The learned potential PET-OMat, screening and relaxations of candidate slabs, 4 runs (at most 128 atoms): from 72 s (1 face) to 9.0 min (14 faces) on 16 vCPUs (AMD EPYC), summing to 14 min.", "r²SCAN single point, 22 runs: from 13 s (40 atoms, 6 k-points, cell with vacuum) to 9.0 min (120 atoms, 25 k-points, cell with vacuum) on 16 vCPUs (AMD EPYC), summing to 29 min.", "r²SCAN single point, 8 runs: from 21 s (20 atoms, 36 k-points) to 36 s (40 atoms, 4 k-points, cell with vacuum) on 4 vCPUs (AMD EPYC), summing to 4.0 min.", "r²SCAN single point (120 atoms, 40 k-points, cell with vacuum): 4.1 min on 32 vCPUs (AMD EPYC).", "r²SCAN relaxation in a fixed cell, 10 runs (cell with vacuum): from 29 s (40 atoms, 6 k-points, 7 steps) to 5.1 min (120 atoms, 4 k-points, 9 steps) on 16 vCPUs (AMD EPYC), summing to 15 min.", "r²SCAN single point with band energies, 5 runs (cell with vacuum): from 84 s (60 atoms, 12 k-points, bands at 14 k-points) to 7.7 min (120 atoms, 9 k-points, bands at 14 k-points) on 16 vCPUs (AMD EPYC), summing to 14 min.", "r²SCAN single point with band energies, 2 runs (20 atoms, bands at 1 k-point): 14 s (16 k-points) and 24 s (36 k-points) on 4 vCPUs (AMD EPYC).", "HSE06 single point with band energies (20 atoms, 36 k-points, bands at 1 k-point): 25 s on 32 vCPUs (AMD EPYC).", "HSE06 single point, 5 runs (cell with vacuum): from 53 s (40 atoms, 4 k-points) to 7.9 min (80 atoms, 4 k-points) on 16 vCPUs (AMD EPYC), summing to 13 min.", "Together these used 25 vCPU-hours.", "These runs were for 7 cuts of its faces together."]}}